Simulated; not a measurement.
{"formula": "RbPb2Br5", "space_group": "I4/mcm", "property": "the band gap in LAK, TASK, mTASK or HLE17, semilocal stand-ins for a hybrid", "method": {"name": "a meta-GGA made for gaps, starting from the crystal as relaxed in r²SCAN+rVV10", "program": "VASP 6.6.1", "settings": {"functional": "mTASK"}, "run_in": "mTASK", "in_general": "Each meta-GGA is self-consistent on the ground state's structure and magnetic order, without spin–orbit coupling. Against measured gaps, our mean signed errors for s–p semiconductors and for insulators over 4.5 eV were: TASK +0.1 and −0.5 eV, mTASK +0.4 and +0.5, LAK −0.2 and −2.4, HLE17 −0.3 and −1.7, and r²SCAN −0.6 and −2.5. All were low for oxides with empty d shells, and TASK averaged −0.7 in oxides and fluorides. VASP gives the levels, and our own scripts find the band edges. Any check in GPAW calls Libxc through a wrapper of our own for LAK and HLE17, and makes some of its PAW files afresh.", "caveats": ["With Tl, Pb or Bi, mTASK's gaps lay 1.0 eV over the measured ones on average in our six tests, partly for want of spin–orbit coupling."]}, "notes": ["With Tl, Pb or Bi, mTASK's gaps lay 1.0 eV over the measured ones on average in our six tests, partly for want of spin–orbit coupling."], "values": {"band_gap_in_mTASK_in_eV": 4.65, "excess_of_the_least_direct_gap_over_the_band_gap_in_mTASK_in_eV": 0.15}, "structure": {"cell": {"a": 8.394, "c": 14.41}, "sites": [["Rb", "4a", 0, 0, 0.25], ["Pb", "8h", 0.1633, 0.6633, 0], ["Br", "4c", 0, 0, 0], ["Br", "16l", 0.1549, 0.6549, 0.3629]], "relaxed_in": "r²SCAN+rVV10", "starting_structure": "a measured one from the Crystallography Open Database"}, "notes_on_the_results": {"notes": ["Band gap in mTASK, by VASP, on the structure that r²SCAN+rVV10 gave: 4.65 eV, indirect, from a point near k = (0.56, 0, 0.04) to the zone-boundary point k = (0, 0, 1). The least direct gap is 4.79 eV, at the zone-boundary point k = (0, 0, 1). Here k is in the reciprocal axes of the conventional cell.", "Band gap in r²SCAN+rVV10 itself, by our DFT code in the ground state: 3.35 eV, indirect, from a point near k = (0.56, 0, 0.03) to the zone-boundary point k = (0, 0, 1)."]}, "run_times": {"this_calculation": ["VASP, mTASK ground state and band-edge search (16 atoms, 16 k-points): 8.5 min on 16 vCPUs (Intel Xeon)."]}}